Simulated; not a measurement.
{"property": "XPS core-level shifts at a defect", "host": "α-Al₂O₃", "formula": "Al2O3", "space_group": "R-3c", "defect": "Bi on a site of Al", "symbol": "Bi_Al(+2)", "charge": 2, "series": ["Core-level shifts of the host's atoms around a guest on a site of Al in α-Al₂O₃"], "method": "Every value is calculated by DFT, and not measured, in the plane-wave PAW program VASP 6.6.1. The cell has 190 sites, on a lattice from r²SCAN in our DFT code, with one mean-value k-point, a cutoff of 410 eV and the PAW files Al_GW, Bi_d and O. The start is the lowest state of this charge in an earlier search of many sites, shapes and spins, in r²SCAN and HSE06. Its relaxation is in the meta-GGA r²SCAN, as a closed shell. That state's bonds, charges and core levels are used to choose at most three atoms, within 5.5 Å of the defect. On that structure, r²SCAN, the screened hybrid HSE06 and the GGA PBEsol give each one's binding energy as the difference of two total energies (ΔSCF), without and with a whole core hole. Its electron leaves the cell, the valence electrons relax, and the atoms and the other core electrons are held. The hole has no spin, and there is no spin–orbit coupling. Such an energy holds a constant of the PAW file, so only its shift is given, from a reference in the same supercell. Our own code aligns each cell with the perfect one by its far atoms' core levels, and takes out the potential of a charged defect's images, as Kumagai and Oba's point charges (Phys. Rev. B 89, 195205) in the crystal's calculated static permittivity. Bader charges are from critic2, with the smooth valence density summed in the whole density's basins, so they can differ from all-electron ones. The warm-ups start from neutral atoms' density, which in a charged cell draws a harmless warning from VASP's mixer (BRMIX).", "definitions": "A positive shift is to a higher binding energy. It's that between two peaks of one sample, with one Fermi level, in the limit of few defects. A defect that moves the Fermi level also moves all the peaks together, which isn't counted. A charged defect's own potential is counted, with no screening by free carriers or by a nearby defect of the other sign. The initial-state part is from the Kohn–Sham core level in the ground state, and the screening part is the rest, which is negative where the electrons screen the hole better than at the reference. The final state is the one that an SCF with a closed shell reached, and there are no satellites, widths or intensities. Few atoms lie beside a dilute defect, so a shift doesn't show that its peak could be seen. A small v is a vacancy.", "lab_check": "This method missed its lab check, whose mark was a mean miss of 25%. On 36 shifts of a host's atom with one or two known bonds changed, r²SCAN's mean miss was 0.63 eV, or 56% of the measured shifts' mean size (59% in HSE06 and 52% in PBEsol). Of the 34 that were measured at 0.3 eV or more, it gave 33 the right sign and 1 almost no shift, but it gave the smaller shift of Si–H in silicon the wrong sign. All are lines of O, C, Si, Ge or As, so no metal's line was checked, and none was measured at a lone defect in a bulk crystal. They are of the same bond at a surface, at an interface or in a film, where its strain, screening and charge differ. Our shift was too large in 13 of the 14 where our defect was charged (mostly O–H), and too small in 15 of the 22 where it was neutral. On 6 shifts between two forms of a guest, mostly in heavily doped or implanted samples, r²SCAN's mean miss was 2.55 eV (89%), with every sign right. Most of that miss is from two shifts in SiO₂ between forms of opposite charge, which it made about 2.5 times too large.", "known_error": "In our tests in r²SCAN, a cell about twice as large moved 35 shifts at 16 charged defects by a mean 0.02 eV (1.5% of their mean size) and at most 0.08, and 12 shifts at 6 neutral ones by a mean 0.04 eV (6%) and at most 0.15, at a deep defect in silicon. A cutoff of 600 eV with harder PAW files for the light elements moved 20 shifts by a mean 0.01 eV (0.7%). Like atoms' core levels in the perfect cells differ by up to 0.04 eV, and mostly by under 0.01, so a shift of under 0.1 eV means little. Searching 47 defects again, with three times the random moves, found a state that was over 0.1 eV lower at 5 of their 154 stable charges (3%), all in oxides.", "notes": ["Bi's own line isn't given, as this defect is the reference for Bi's other forms in this crystal.", "In our tests on a few gas molecules, the frozen core of this PAW file for Al put two Al 2p shifts a mean 0.15 eV (12%) off all-electron ΔSCF's in PySCF."], "lines": [{"line": "O 1s", "atom": "O2", "which": "the O whose bonds the defect changes most, or one of several such, which is on or near a site of its own, 2.0 Å from the nearest part of the defect", "neighbours_in_r²SCAN": "3 Al at 1.87 to 2.05 Å and 1 Bi at 2.01 Å", "Bader_charge_in_r²SCAN_e": -1.41, "against": "the line of O in the perfect crystal", "shift_eV": {"r²SCAN": 1.46, "HSE06": 1.57, "PBEsol": 1.37}, "agreement_between_methods": "The three methods agree on the sign. They span 0.20 eV, or 14% of their mean size.", "parts_in_r²SCAN_eV": {"initial_state": 2.28, "screening": -0.82}, "alignment_and_images_included_in_r²SCAN_eV": 0.81, "reference_sites_in_r²SCAN": [{"neighbours": "4 Al at 1.86 to 1.97 Å", "Bader_charge_e": -1.67}]}, {"line": "Al 2p", "atom": "Al8", "which": "of the Al at and around the defect, the one with the largest initial-state shift, which is on or near a site of its own, 2.9 Å from the nearest part of the defect", "neighbours_in_r²SCAN": "6 O at 1.81 to 2.08 Å", "Bader_charge_in_r²SCAN_e": 2.5, "against": "the line of Al in the perfect crystal", "shift_eV": {"r²SCAN": 1.1, "HSE06": 1.13, "PBEsol": 1.06}, "agreement_between_methods": "The three methods agree on the sign. They span 0.07 eV, or 6% of their mean size.", "parts_in_r²SCAN_eV": {"initial_state": 1.13, "screening": -0.03}, "alignment_and_images_included_in_r²SCAN_eV": 0.79, "reference_sites_in_r²SCAN": [{"neighbours": "6 O at 1.86 to 1.97 Å", "Bader_charge_e": 2.51}]}], "structure_in_r²SCAN": {"shape": "One Bi lies on a 6-fold site of Al, with 6 O at 2.01 to 2.12 Å.", "largest_force_eV_per_Å": 0.03, "triplet_above_the_closed_shell_at_this_structure_and_k_point_eV": 3.11, "nearest_and_most_shifted_atoms": {"columns": "atom, x, y and z (Å from the defect's middle), Bader charge (e), and initial-state shift (eV; Al 2p and O 1s) from its own site in the perfect crystal, or for one of the defect's own atoms from its reference", "rows": ["Bi1 0.000 0.000 0.000 +2.61 –", "O2 1.845 -0.092 0.795 -1.41 +2.28", "O3 -0.843 1.644 0.795 -1.41 +2.28", "O4 -1.003 -1.552 0.795 -1.41 +2.28", "O5 0.711 1.348 -1.469 -1.48 +1.84", "O6 0.812 -1.289 -1.469 -1.48 +1.84", "O7 -1.523 -0.058 -1.469 -1.48 +1.84", "Al8 0.000 0.000 -2.889 +2.50 +1.13", "Al9 -0.008 2.898 -0.589 +2.51 +0.96", "Al10 2.514 -1.442 -0.589 +2.51 +0.96", "Al11 -2.506 -1.456 -0.589 +2.51 +0.95", "O12 1.436 2.736 0.744 -1.67 +0.89", "O13 1.651 -2.612 0.744 -1.67 +0.89", "O14 -3.088 -0.124 0.744 -1.67 +0.89", "Al15 2.445 1.453 1.662 +2.51 +0.76", "Al16 0.035 -2.844 1.662 +2.51 +0.76"]}, "primitive_cell_Å": ["-4.7596 0.0000 0.0000", "2.3798 -4.1219 0.0000", "-2.3798 1.3740 4.3321"], "supercell_matrix": [[-2, -3, -1], [0, 2, -1], [3, 0, -1]], "nearest_image_Å": 12.7}, "run_times": ["r²SCAN relaxation in VASP, with core levels and a triplet's single point (190 atoms): 1,005 s on 16 vCPUs (AMD EPYC).", "r²SCAN relaxation of the perfect cell in VASP, with core levels and Bader charges (190 atoms): 284 s on 16 vCPUs (AMD EPYC).", "r²SCAN single point in VASP, and its Bader charges in critic2, 2 runs (190 atoms): 145 to 226 s each on 16 vCPUs (AMD EPYC).", "r²SCAN single points without a core hole and with each, in VASP, from a semilocal warm-up, 3 runs (190 atoms): 305 to 935 s each on 16 vCPUs (AMD EPYC).", "HSE06 single point without a core hole, in VASP, from a semilocal warm-up, 2 runs (190 atoms): 965 to 979 s each on 16 vCPUs (AMD EPYC).", "HSE06 single point with a core hole, in VASP, from a semilocal warm-up, 4 runs (190 atoms): 1,090 to 1,973 s each on 16 vCPUs (AMD EPYC, Intel Xeon).", "PBEsol single points without a core hole and with each, in VASP, from a semilocal warm-up, 3 runs (190 atoms): 177 to 372 s each on 16 vCPUs (AMD EPYC, Intel Xeon).", "PBEsol single point without a core hole, in VASP, from a semilocal warm-up (190 atoms): 63 s on 16 vCPUs (Intel Xeon)."]}